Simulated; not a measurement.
{"material": "amorphous SiO₂/largely crystalline HfO₂ with an oxide layer of 75% V and 25% Be", "family": "dipole layers between amorphous silica and largely crystalline hafnia", "design": {"dopant": "Be", "codopant": "V", "share": 75}, "added_cations_1e14_per_cm2": {"Be": 1.81, "V": 5.44}, "method": "Learned potentials made this structure. NEP89 quenched the two films, and PET-MAD relaxed them, and then, with every mass set to 25 u, melted the middle of the stack at 5000 K, held it at 3200 K for 4.5 ps, cooled it to 1400 K in 9 ps and then to 100 K, and relaxed it. r²SCAN at 500 eV (PAW, Γ point, dipole correction) then relaxed it for up to 12 steps, towards 0.12 eV/Å. Atoms tagged 0 stayed where the potentials put them, and those tagged 2 moved as one body. The undoped stacks' and crystalline oxides' values were calculated beforehand in the DFT code, with the same PAW files. A threshold shift is the vacuum step of a blank, which is the same stack with a layer of HfO₂, less this stack's.", "check_against_measurements": "This method missed its check: for six elements, differences between mean shifts were 0.32 V off, where 0.25 was allowed and predicting no change gives 0.44. That supports a large change's direction, and not its size. The other quantities are unchecked. No measured shift was compared for Be. No measured shift was compared for V.", "limits": "There is no silicon channel, gate metal or fixed charge, and the layer was put at the interface by hand. The potentials have no explicit long-range electrostatics. PET-MAD's energies favour large dipoles more than r²SCAN's do, so it probably exaggerates differences between layers. The slab's free faces can set its gap. The melt's height is fixed by an assumed volume for each oxide, which the added thickness mostly repeats.", "note": "This is one small glass. Its step scatters from glass to glass by 0.6 to 1.2 V, depending on the layer, so only the mean of many is a prediction. A state's shares are as the DFT code divides it among the atoms, and another division would give other shares.", "zero_of_the_shifts": "The blank only adds HfO₂ to HfO₂, which should shift nothing, yet its vacuum step lies 0.26 ± 0.05 V from that of the stack with no layer, for an unknown cause. So the zero of these shifts is unsure by about that much, and those from the blank were mostly more negative than the measured ones.", "threshold_shift_of_all_cells_V": {"mean": 0.0, "standard_error": 0.072, "cells": 127, "mean_from_the_stack_with_no_layer": 0.265}, "r2SCAN": {"vacuum_step_hafnia_less_silica_eV": -1.87, "slab_gap_eV": 1.98, "highest_filled_state_shares": {"O": 0.94, "Si": 0.0, "Hf": 0.05, "V": 0.0, "Be": 0.0}, "lowest_empty_state_shares": {"O": 0.28, "Si": 0.0, "Hf": 0.03, "V": 0.68, "Be": 0.0}, "threshold_shift_V": -0.035, "largest_force_left_eV_per_angstrom": 0.062, "dopants": {"Be": {"effective_coordination_number": 3.4, "oxygen_bond_angstrom": 1.589, "share_of_its_oxygens_on_Si": 0.29, "share_of_its_oxygens_on_Hf": 0.57}, "V": {"effective_coordination_number": 3.56, "oxygen_bond_angstrom": 1.703, "share_of_its_oxygens_on_Si": 0.1, "share_of_its_oxygens_on_Hf": 0.57}}, "Si_O_Si_bridges": 45, "oxygens_on_one_Si": 6, "O_O_bonds": 0}, "structure_from_the_learned_potentials": {"cell_angstrom": [10.5, 10.5, 30.0], "elements": "O O O O O Si O Si O O O O Si O Si O Si O Si O O O O Si O Si Si Si O Si O O O Si O Si Si O Si Si O O Si O O Si O Si O O O O O O O Si Si O O O O Si O O O O O O Si O O Si O Hf O O O O Hf Hf O O Hf O O Hf O O Hf O Hf O O O O O Hf O Hf O O O O O O O Hf O O O Hf Hf Hf O O Hf O Hf Hf O O O Hf Hf Hf O O O O O O Hf Hf Hf O O Hf O O O O O O Hf V O O O O Be O V V O O O O O O O O Be O O V O V O V", "tags": "0001011101010110011000000001011011100000001011011100110001011111101111011222212112112211212122221211222212212112211212122211112221121112111112121111111111111111111111111", "positions_angstrom": [[1.98, 3.914, 8.225], [7.871, 2.614, 8.342], [5.545, 5.747, 6.847], [5.358, 8.3, 10.807], [4.013, 0.08, 6.266], [2.208, 2.196, 11.649], [3.628, 5.523, 10.603], [0.749, 4.784, 11.925], [9.98, 6.447, 5.465], [6.968, 0.83, 12.315], [4.756, 4.007, 8.614], [4.819, 9.146, 16.626], [0.583, 4.335, 8.954], [7.299, 9.72, 10.096], [4.092, 8.87, 11.66], [0.914, 9.46, 9.204], [7.845, 2.907, 6.728], [9.799, 5.123, 12.532], [2.114, 10.38, 9.776], [8.814, 4.104, 6.206], [8.344, 1.584, 5.892], [6.611, 7.559, 8.524], [1.002, 4.284, 5.811], [5.262, 9.753, 6.883], [1.362, 9.98, 6.69], [8.335, 0.04, 6.414], [10.143, 5.045, 6.305], [7.183, 1.156, 16.51], [5.351, 8.254, 6.259], [5.736, 4.327, 12.6], [7.375, 10.014, 16.545], [2.798, 0.661, 8.518], [8.404, 3.874, 10.663], [8.016, 0.095, 11.288], [2.833, 1.756, 13.089], [9.176, 7.733, 6.103], [5.084, 4.227, 7.045], [10.095, 8.07, 7.4], [2.203, 3.553, 6.637], [0.196, 9.522, 7.755], [6.27, 3.27, 6.477], [4.989, 9.603, 8.47], [7.129, 1.983, 13.444], [9.394, 0.018, 7.67], [8.793, 1.262, 10.475], [4.268, 4.088, 10.143], [2.123, 1.965, 6.332], [3.391, 6.006, 12.16], [9.057, 9.817, 12.274], [5.591, 3.891, 11.044], [6.756, 10.362, 6.754], [8.835, 9.25, 5.486], [3.489, 7.567, 12.379], [10.23, 10.22, 18.666], [10.26, 2.956, 9.127], [2.582, 0.539, 6.919], [6.294, 7.138, 6.976], [3.084, 9.373, 10.511], [7.734, 7.048, 6.295], [4.494, 5.228, 13.074], [1.016, 3.192, 12.14], [8.468, 4.264, 12.24], [8.44, 2.885, 13.096], [1.914, 5.582, 12.669], [1.568, 0.962, 10.849], [10.331, 5.324, 7.908], [3.233, 2.932, 10.64], [0.788, 5.107, 10.34], [8.78, 2.642, 9.674], [5.826, 2.957, 13.463], [3.7, 4.014, 6.228], [6.082, 8.812, 9.468], [5.131, 10.056, 20.614], [1.79, 7.354, 23.008], [5.287, 0.67, 24.535], [0.039, 0.984, 22.709], [5.286, 3.478, 24.473], [0.273, 3.597, 15.408], [8.79, 2.103, 23.002], [5.114, 1.153, 19.104], [7.026, 0.489, 19.286], [1.787, 0.671, 24.53], [3.407, 3.518, 20.461], [5.543, 7.492, 20.893], [5.291, 8.731, 24.481], [5.291, 7.355, 23.012], [0.17, 4.988, 18.378], [9.937, 9.258, 15.313], [3.54, 10.019, 24.107], [9.01, 2.358, 20.853], [0.041, 10.021, 24.105], [6.728, 6.008, 18.781], [3.539, 0.985, 22.715], [8.79, 5.918, 24.532], [5.285, 5.917, 24.535], [7.044, 8.763, 22.53], [1.866, 6.318, 19.03], [0.039, 6.237, 22.713], [1.637, 2.206, 14.933], [8.779, 7.946, 17.478], [1.788, 5.917, 24.528], [3.539, 6.238, 22.712], [1.786, 3.478, 24.468], [7.039, 6.238, 22.72], [3.725, 2.813, 18.511], [3.533, 3.507, 22.518], [0.037, 4.767, 24.097], [8.455, 1.913, 17.289], [0.039, 8.758, 22.527], [5.808, 1.579, 17.228], [10.456, 8.907, 20.406], [3.536, 4.768, 24.099], [5.288, 2.103, 23.006], [8.864, 10.182, 20.798], [4.361, 10.006, 12.729], [7.041, 10.021, 24.111], [3.452, 0.071, 18.762], [1.788, 2.102, 22.999], [7.058, 9.251, 20.495], [1.793, 8.729, 24.476], [8.788, 3.479, 24.471], [0.034, 3.509, 22.514], [0.023, 3.743, 20.415], [1.514, 0.702, 18.472], [8.941, 6.254, 18.862], [6.313, 8.45, 18.694], [7.038, 3.512, 22.52], [7.04, 0.988, 22.721], [8.791, 8.73, 24.484], [0.482, 7.031, 16.32], [1.616, 10.122, 20.4], [7.038, 4.768, 24.104], [8.898, 1.14, 19.326], [3.346, 9.117, 20.392], [1.832, 7.603, 20.838], [8.794, 0.672, 24.532], [9.826, 3.591, 17.078], [1.809, 2.35, 20.792], [0.233, 7.517, 18.901], [5.479, 4.584, 16.899], [6.539, 7.03, 16.396], [3.548, 8.761, 22.525], [1.648, 9.38, 17.207], [8.791, 7.357, 23.013], [3.082, 9.339, 16.077], [9.123, 5.097, 20.43], [8.612, 7.711, 20.529], [3.014, 0.257, 15.037], [1.092, 9.237, 13.122], [3.492, 0.392, 13.534], [7.309, 1.455, 14.942], [3.918, 3.982, 17.079], [10.275, 9.936, 13.638], [1.395, 1.59, 16.762], [2.862, 8.07, 15.197], [3.676, 7.558, 18.983], [7.16, 5.113, 12.684], [3.303, 3.332, 15.661], [4.489, 5.247, 19.968], [0.217, 1.036, 14.034], [8.32, 4.944, 17.231], [6.782, 5.511, 17.139], [0.016, 2.424, 18.772], [5.027, 2.31, 20.752], [5.255, 6.634, 19.459], [2.906, 5.257, 17.597], [10.328, 8.397, 16.794], [1.823, 4.91, 20.405], [6.421, 8.59, 16.976]]}, "structure_after_r2SCAN": {"cell_angstrom": [10.5, 10.5, 30.0], "elements": "O O O O O Si O Si O O O O Si O Si O Si O Si O O O O Si O Si Si Si O Si O O O Si O Si Si O Si Si O O Si O O Si O Si O O O O O O O Si Si O O O O Si O O O O O O Si O O Si O Hf O O O O Hf Hf O O Hf O O Hf O O Hf O Hf O O O O O Hf O Hf O O O O O O O Hf O O O Hf Hf Hf O O Hf O Hf Hf O O O Hf Hf Hf O O O O O O Hf Hf Hf O O Hf O O O O O O Hf V O O O O Be O V V O O O O O O O O Be O O V O V O V", "tags": "0001011101010110011000000001011011100000001011011100110001011111101111011222212112112211212122221211222212212112211212122211112221121112111112121111111111111111111111111", "positions_angstrom": [[1.98, 3.914, 8.225], [7.871, 2.614, 8.342], [5.545, 5.747, 6.847], [5.39, 8.266, 10.776], [4.013, 0.08, 6.266], [2.214, 2.131, 11.609], [3.598, 5.462, 10.604], [0.741, 4.722, 11.958], [9.98, 6.447, 5.465], [6.906, 0.833, 12.096], [4.756, 4.007, 8.614], [4.657, 8.671, 16.343], [0.583, 4.335, 8.954], [7.293, 9.733, 9.949], [4.132, 8.817, 11.634], [0.914, 9.46, 9.204], [7.845, 2.907, 6.728], [9.787, 5.001, 12.586], [2.117, 10.369, 9.766], [8.814, 4.104, 6.206], [8.344, 1.584, 5.892], [6.611, 7.559, 8.524], [1.002, 4.284, 5.811], [5.262, 9.753, 6.883], [1.362, 9.98, 6.69], [8.335, 0.04, 6.414], [10.143, 5.045, 6.305], [7.023, 0.701, 16.273], [5.351, 8.254, 6.259], [5.712, 4.259, 12.607], [7.215, 9.562, 16.275], [2.798, 0.661, 8.518], [8.385, 3.778, 10.708], [7.989, 0.059, 11.153], [2.825, 1.558, 13.004], [9.176, 7.733, 6.103], [5.084, 4.227, 7.045], [10.095, 8.07, 7.4], [2.203, 3.553, 6.637], [0.196, 9.522, 7.755], [6.27, 3.27, 6.477], [4.989, 9.603, 8.47], [7.048, 1.855, 13.335], [9.394, 0.018, 7.67], [8.867, 1.196, 10.418], [4.265, 4.048, 10.137], [2.123, 1.965, 6.332], [3.37, 5.948, 12.155], [8.904, 9.642, 12.135], [5.582, 3.856, 11.045], [6.756, 10.362, 6.754], [8.835, 9.25, 5.486], [3.514, 7.509, 12.32], [10.089, 9.764, 18.432], [10.26, 2.956, 9.127], [2.582, 0.539, 6.919], [6.294, 7.138, 6.976], [3.113, 9.411, 10.538], [7.734, 7.048, 6.295], [4.465, 5.157, 13.074], [1.068, 3.135, 12.191], [8.449, 4.158, 12.284], [8.382, 2.773, 13.139], [1.891, 5.56, 12.68], [1.507, 0.952, 10.795], [10.331, 5.324, 7.908], [3.246, 2.873, 10.624], [0.766, 5.05, 10.374], [8.793, 2.604, 9.664], [5.778, 2.865, 13.438], [3.7, 4.014, 6.228], [6.072, 8.802, 9.431], [4.983, 9.559, 20.354], [1.639, 6.841, 22.73], [5.136, 0.158, 24.258], [-0.112, 0.472, 22.432], [5.135, 2.966, 24.196], [0.14, 3.239, 15.207], [8.64, 1.591, 22.725], [4.965, 0.654, 18.849], [6.877, -0.02, 19.018], [1.636, 0.159, 24.253], [3.254, 3.023, 20.195], [5.382, 7.001, 20.614], [5.14, 8.219, 24.204], [5.14, 6.842, 22.734], [0.034, 4.537, 18.104], [9.825, 8.816, 15.03], [3.39, 9.507, 23.829], [8.841, 1.876, 20.6], [-0.11, 9.509, 23.828], [6.575, 5.534, 18.51], [3.388, 0.473, 22.438], [8.639, 5.406, 24.255], [5.134, 5.405, 24.258], [6.893, 8.25, 22.253], [1.702, 5.821, 18.773], [-0.112, 5.725, 22.436], [1.491, 1.862, 14.74], [8.65, 7.478, 17.174], [1.637, 5.405, 24.251], [3.388, 5.726, 22.435], [1.635, 2.966, 24.19], [6.888, 5.726, 22.442], [3.583, 2.324, 18.255], [3.382, 2.995, 22.24], [-0.114, 4.255, 23.82], [8.288, 1.438, 17.073], [-0.112, 8.246, 22.25], [5.642, 1.113, 16.984], [10.307, 8.432, 20.13], [3.384, 4.255, 23.822], [5.137, 1.591, 22.729], [8.714, 9.692, 20.548], [4.466, 9.895, 12.745], [6.89, 9.508, 23.834], [3.299, -0.423, 18.499], [1.637, 1.59, 22.722], [6.912, 8.759, 20.221], [1.642, 8.217, 24.199], [8.637, 2.967, 24.194], [-0.117, 2.996, 22.237], [-0.149, 3.271, 20.161], [1.364, 0.253, 18.24], [8.797, 5.8, 18.564], [6.16, 7.974, 18.394], [6.886, 3.0, 22.243], [6.889, 0.476, 22.444], [8.64, 8.218, 24.207], [0.356, 6.555, 16.033], [1.476, 9.613, 20.147], [6.887, 4.256, 23.827], [8.738, 0.662, 19.074], [3.208, 8.613, 20.111], [1.685, 7.094, 20.564], [8.643, 0.16, 24.255], [9.672, 3.136, 16.844], [1.672, 1.831, 20.505], [0.099, 7.062, 18.613], [5.373, 4.104, 16.666], [6.404, 6.553, 16.111], [3.397, 8.249, 22.248], [1.484, 8.951, 16.942], [8.64, 6.845, 22.735], [2.921, 8.931, 15.822], [8.969, 4.629, 20.132], [8.455, 7.23, 20.213], [2.873, -0.09, 14.875], [0.946, 8.877, 12.794], [3.51, 0.236, 13.48], [7.162, 1.092, 14.731], [3.811, 3.515, 16.858], [10.173, 9.578, 13.409], [1.224, 1.202, 16.559], [2.643, 7.712, 14.89], [3.534, 7.06, 18.695], [7.146, 5.02, 12.728], [3.2, 2.91, 15.435], [4.356, 4.754, 19.716], [0.142, 0.668, 13.825], [8.17, 4.485, 16.962], [6.651, 5.057, 16.859], [-0.157, 1.967, 18.541], [4.873, 1.81, 20.49], [5.098, 6.144, 19.181], [2.793, 4.785, 17.372], [10.202, 7.922, 16.499], [1.669, 4.404, 20.14], [6.261, 8.12, 16.681]]}, "run_times": ["melt and quench of 2 cells with the learned potential PET-MAD, 64 runs (169 atoms): 3,076 to 5,686 s each on 4 vCPUs (AMD EPYC, Intel Xeon).", "r²SCAN relaxation, 127 runs (169 atoms): 107 to 1,197 s each on 16 vCPUs (AMD EPYC, Intel Xeon).", "HSE06 single point, 4 runs (169 atoms): 589 to 665 s each on 16 vCPUs (AMD EPYC)."]}